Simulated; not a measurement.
{"title": "Co-reactant's ligand exchange, on α-cristobalite SiO₂(101) with 4.9 single silanols per nm²: first WF₆ binds at O–H and loses F as HF; and in this step Me₂NNH₂ replaces the grafted group's F with NHNMe₂, releasing HF", "sort": "co-reactant's ligand exchange", "process": "Steps of this sort occur in a co-reactant's half-cycle of atomic layer deposition. These molecules and this surface are one of many combinations that were calculated for comparison, and need not be a working process.", "equation": "O–WF₅* + Me₂NNH₂ → O–WF₄(NHNMe₂)* + HF", "notation": "A star marks what is bound to the surface. The atoms before a grafted atom count the surface's hydrogens that its ligands have taken, and it may be bonded to more.", "surface": "α-cristobalite SiO₂(101) with 4.9 single silanols per nm², carrying the product of O–H* + WF₆ → O–WF₅* + HF. Its W atom is bonded to one O of the face's own", "molecules": ["WF₆, tungsten hexafluoride", "Me₂NNH₂, 1,1-dimethylhydrazine", "HF, hydrogen fluoride"], "series": [{"series": "on α-cristobalite SiO₂(101) with 4.9 single silanols per nm²: first WF₆ binds at O–H and loses F as HF; and in this step HY replaces the grafted group's F with Y, releasing HF", "what_changes": "the molecule HY", "here": "Me₂NNH₂"}], "method": {"slab": "The slab was cut from the bulk crystal, with two sheets of tetrahedra. Its lowest layers are held at the bulk's places, and their cut bonds are capped with H. Its top was annealed with the learned potential PET-MAD-S 1.6, and r²SCAN+rVV10 then chose among several forms. The cell has r²SCAN+rVV10's own lattice constants. For this record DFT relaxed all but the 40 held atoms of the slab's 117 (WSi₃₂H₁₅O₆₄F₅), in a periodic cell of 12.86 by 12.86 Å at 99° (1.63 nm²) that is 25 Å high. Any DFT that went into making the slab beforehand, as for its lattice constants, was done in our DFT code, another plane-wave PAW code.", "dft": "Plane-wave PAW DFT in VASP 6.6.1, with a cutoff of 500 eV, the Γ point alone, Gaussian smearing of 0.01 eV and a dipole correction. Each gas is one molecule in a box, at the same cutoff. The PAW datasets are VASP's C_GW_new, F_GW_new, H_GW, N_GW_new, O_GW_new, Si and W_sv_GW, whose projectors are applied in real space on slabs. Structures were converged on r²SCAN+rVV10's own forces, to 0.03 eV/Å unless a doubt says otherwise, by our optimiser, in which a learned potential only chooses the next point. Each energy is then a single point from a fresh start, with its total moment held at a whole number. Where a closed shell on a slab had orbitals that polarise easily, or a narrow gap, a start with opposed moments was tried too, and a triplet if that won, if the gap was narrow or, in r²SCAN+rVV10, if one atom had filled and empty levels close together. A molecule with a small gap was tried at other total moments. Other methods began from r²SCAN+rVV10's moments, and on a slab kept an open shell's total. The lowest state is given, and that search can miss a lower one. The values in HSE06-D3(BJ), rev-vdW-DF2 and RPBE are such single points on r²SCAN+rVV10's structures, and not those methods' own minima or saddles. RPBE has no dispersion term, so can put a state that dispersion binds, as it does a large adsorbed molecule, far too high. Short launches in RPBE start each run, seed its spins, and print the charges of r²SCAN+rVV10's orbitals, which they then hold still. Their energies and forces, of which VASP can warn, aren't used.", "search": "Paths were searched with the potential PET-MAD (PET-MAD-S 1.6, learned from r²SCAN without spin), with D3(BJ) added. From 8 choices of reacting atoms it relaxed 224 poses with the bonds half made, tried to climb from 35 of them to saddles, and drove the bonds from 20 other starts, and found 43 paths, repeats included. The choices were of these sorts: at the grafted W, with the molecule's hydrogen going straight to the F; at the grafted W, with the molecule's proton passed on by an OH bonded to one Si. A second learned potential made 189 further searches for saddles and relaxed 200 poses of the adsorbed gas. The path that is given began as the second potential's proposal. 9 of the lowest paths were then tried in DFT. The record gives one that runs downhill from the gas if there is one, and otherwise the lowest, preferring those without side reactions. Each saddle has a negative curvature in DFT, and was followed down on both sides. A lower path, or another reaction altogether, may exist. Any barrier between the gas and the path's start wasn't searched for in DFT.", "clusters": "A value “on a cluster” is the slab's in HSE06-D3(BJ), plus the named method's less HSE06-D3(BJ)'s on C2H13F5N2O2SiW, which is cut from each structure around the reacting atoms, with H on its 4 cut bonds. A gas is its own cluster. Those runs are PySCF's, all-electron and scalar-relativistic (X2C), with density fitting and no counterpoise correction. The functionals are in x2c-TZVPPall with added diffuse functions, and the VV10 and rVV10 terms are evaluated on densities that were converged without them. Whatever the cluster leaves out, such as most of a molecule's binding by dispersion, stays the hybrid's. As a test of the cut, the change from r²SCAN+rVV10 to HSE06-D3(BJ) in the barrier differs by 0.08 eV between cluster and slab, or 9% of that value. In six other cases, ωB97M-V's values on a cluster lay a mean 0.07 eV (6%) from its values on the whole slab in our DFT code, mostly binding more, and 0.19 eV (25%) for one adsorption.", "zero_point_terms": "They are harmonic, from the vibrations of 14 atoms at and around the reacting bonds, with all the others held. Each is for r²SCAN+rVV10's own states, and needn't suit a method whose value is between others. None is given for a value whose free molecule isn't wholly among those atoms. DFT's are from central differences of 0.03 Å, which soften the turning of an X–H, so that a free H₂'s or HF's reads up to about 200i cm⁻¹. "}, "known_errors": ["This sort of step missed our check against measurements. Against 4 measured apparent activation energies, of silanes with silica's OH and of water with Al–CH₃, with zero-point terms added, r²SCAN+rVV10 was off by 0.27 eV on average (31% of their mean size), and too low in 2. On the same structures the error was 0.26 eV (30%) in HSE06-D3(BJ), 0.28 eV (33%) in rev-vdW-DF2, 0.48 eV (56%) in RPBE. Of 5 differences over 0.3 eV between those cases, r²SCAN+rVV10 had the right sign in 3, and was off by 0.45 eV (55%) on average. One reference was measured in supercritical CO₂, and one is our slope through two measured rates. No barrier of a metal precursor, or on a nitride, was checked. As a rough test of energies, one molecule's ligand exchanges in r²SCAN+rVV10 released this share of a whole cycle's measured heat, which includes the film's condensation: 72% for Al₂O₃. These checks, and any counts of repeated searches, are from calculations in our DFT code, another code. On our DFT code's structures for 81 cases, VASP's barriers and energies differed from that code's by a mean 0.016 eV in r²SCAN+rVV10 (1.4% of their mean size), by 0.009 eV or less in HSE06-D3(BJ) and RPBE (under 1%), and by 0.031 eV in rev-vdW-DF2 (3%). In the 38 quickest of 64 cases that were repeated whole, r²SCAN+rVV10's values differed by a median 0.013 eV (1%). But three of those searches ended with another path or site, and had values up to fourfold, or 1.5 eV, apart.", "In 97 random steps of this kind, searched with one potential, a second search with twice the tries found a path more than 0.1 eV lower, or one with no barrier, in 16, where barriers averaged 0.9 eV. Three slower ones hadn't ended, and neither search can find a mechanism that wasn't among its routes.", "In our DFT code, a finer k-mesh moved barriers and reaction energies by under 0.01 eV on average (under 1%), and by 0.17 eV at most.", "Energies are electronic ones, extrapolated to no smearing, with no zero-point, thermal or entropy terms and no spin–orbit coupling. They hold for this slab and coverage, and the slab's size wasn't varied for this case."], "reacting_bonds": {"site_and_mechanism": "at the grafted W, with the molecule's proton passed on by an OH bonded to one Si", "bonds_to_form": ["W112–N121", "H128–O97", "H101–F115"], "bonds_to_break": ["N121–H128", "O97–H101"], "bonds_free_to_break_or_stay": ["W112–F115"]}, "outcome": "One saddle was found on the path.", "values": [{"quantity": "barrier", "definition": "The energy of the saddle less that of the adsorbed complex. The path itself starts 0.19 eV above the latter, and no barrier between those two was calculated.", "eV": {"r²SCAN+rVV10": 0.92, "HSE06-D3(BJ)": 1.21, "rev-vdW-DF2": 1.07, "RPBE": 1.91, "ωB97M-V on a cluster": 1.27}, "agreement": "The slab's 3 methods with dispersion span 0.29 eV, or 32% of r²SCAN+rVV10's value.", "zero_point_term_to_add_eV": {"r²SCAN+rVV10": -0.16}}, {"quantity": "saddle's energy from the gas", "definition": "The energy of the saddle less that of the reactants apart. It's negative where the saddle lies below the gas's level.", "eV": {"r²SCAN+rVV10": -0.21, "HSE06-D3(BJ)": 0.06, "rev-vdW-DF2": -0.05, "RPBE": 1.42, "ωB97M-V on a cluster": 0.12}, "agreement": "The slab's 3 methods with dispersion disagree on the sign, and span 0.27 eV, or 129% of r²SCAN+rVV10's value. RPBE, without dispersion, has the opposite sign to r²SCAN+rVV10. ωB97M-V on a cluster has the opposite sign to r²SCAN+rVV10."}, {"quantity": "reverse barrier", "definition": "The energy of the saddle less that of the path's end.", "eV": {"r²SCAN+rVV10": 0.58, "HSE06-D3(BJ)": 0.79, "rev-vdW-DF2": 0.66, "RPBE": 1.13, "ωB97M-V on a cluster": 0.78}, "agreement": "The slab's 3 methods with dispersion span 0.21 eV, or 36% of r²SCAN+rVV10's value.", "zero_point_term_to_add_eV": {"r²SCAN+rVV10": -0.1}}, {"quantity": "adsorption energy", "definition": "The energy of the adsorbed complex less that of the reactants apart. It's negative where the gas binds, before it reacts. Only places near the reacting sites were searched.", "eV": {"r²SCAN+rVV10": -1.14, "HSE06-D3(BJ)": -1.15, "rev-vdW-DF2": -1.11, "RPBE": -0.49, "ωB97M-V on a cluster": -1.16}, "agreement": "The slab's 3 methods with dispersion agree on the sign, and span 0.04 eV, or 4% of r²SCAN+rVV10's value. RPBE, without dispersion, has the same sign as r²SCAN+rVV10."}, {"quantity": "reaction energy", "definition": "The energy of the products apart less that of the reactants apart. It's negative where the step releases energy. The surface after was relaxed from this path's end, and may not be in its lowest form.", "eV": {"r²SCAN+rVV10": -0.2, "HSE06-D3(BJ)": -0.24, "rev-vdW-DF2": -0.18, "RPBE": 0.46, "ωB97M-V on a cluster": -0.22}, "agreement": "The slab's 3 methods with dispersion agree on the sign, and span 0.06 eV, or 30% of r²SCAN+rVV10's value. RPBE, without dispersion, has the opposite sign to r²SCAN+rVV10."}, {"quantity": "reaction energy before anything leaves", "definition": "The energy of the path's end less that of the reactants apart.", "eV": {"r²SCAN+rVV10": -0.79, "HSE06-D3(BJ)": -0.73, "rev-vdW-DF2": -0.7, "RPBE": 0.29, "ωB97M-V on a cluster": -0.67}, "agreement": "The slab's 3 methods with dispersion agree on the sign, and span 0.09 eV, or 11% of r²SCAN+rVV10's value. RPBE, without dispersion, has the opposite sign to r²SCAN+rVV10."}, {"quantity": "desorption energy of what leaves", "definition": "The energy of the products apart less that of the path's end. It includes the surface's relaxation afterwards, and no barrier to it was searched for.", "eV": {"r²SCAN+rVV10": 0.6, "HSE06-D3(BJ)": 0.48, "rev-vdW-DF2": 0.53, "RPBE": 0.16, "ωB97M-V on a cluster": 0.45}, "agreement": "The slab's 3 methods with dispersion agree on the sign, and span 0.12 eV, or 20% of r²SCAN+rVV10's value. RPBE, without dispersion, has the same sign as r²SCAN+rVV10.", "zero_point_term_to_add_eV": {"r²SCAN+rVV10": -0.11}}], "rate_constants": {"about": "log₁₀ of rates in s⁻¹ over one saddle at one site, by harmonic transition-state theory. Each takes its method's energies, and r²SCAN+rVV10's quantum vibrations of the atoms that the zero-point terms cover, with those under 50 cm⁻¹ raised to that. The spread is that of the methods with dispersion. It isn't the whole error, since tunnelling, other paths, anharmonic motion and the other atoms' entropy are left out. None is given where a barrier is too low for the theory, or from a molecule that the method binds by under 3kT. They haven't been checked against measurements, and aren't rates of growth or etching.", "tables": [{"of": "From the adsorbed complex over the saddle. The molecule can desorb instead, so this doesn't rank gases by how readily they react.", "rates": [{"celsius": 100, "log10_per_second": {"r²SCAN+rVV10": 0.6, "HSE06-D3(BJ)": -3.3, "rev-vdW-DF2": -1.3, "RPBE": -12.7, "ωB97M-V on a cluster": -4.1}, "spread_in_decades": 4.7}, {"celsius": 200, "log10_per_second": {"r²SCAN+rVV10": 2.7, "HSE06-D3(BJ)": -0.4, "rev-vdW-DF2": 1.2, "RPBE": -7.8, "ωB97M-V on a cluster": -1.0}, "spread_in_decades": 3.7}, {"celsius": 300, "log10_per_second": {"r²SCAN+rVV10": 4.0, "HSE06-D3(BJ)": 1.5, "rev-vdW-DF2": 2.8, "RPBE": -4.6, "ωB97M-V on a cluster": 1.0}, "spread_in_decades": 3.0}, {"celsius": 400, "log10_per_second": {"r²SCAN+rVV10": 5.0, "HSE06-D3(BJ)": 2.8, "rev-vdW-DF2": 3.9, "RPBE": -2.4, "ωB97M-V on a cluster": 2.4}, "spread_in_decades": 2.6}]}, {"of": "Backwards from the path's end over the saddle. The molecule can desorb instead, so this doesn't rank gases by how readily they react.", "rates": [{"celsius": 100, "log10_per_second": {"r²SCAN+rVV10": 5.2, "HSE06-D3(BJ)": 2.4, "rev-vdW-DF2": 4.2, "RPBE": null, "ωB97M-V on a cluster": 2.5}, "spread_in_decades": 2.8}, {"celsius": 200, "log10_per_second": {"r²SCAN+rVV10": 6.6, "HSE06-D3(BJ)": 4.3, "rev-vdW-DF2": 5.8, "RPBE": null, "ωB97M-V on a cluster": 4.4}, "spread_in_decades": 2.3}, {"celsius": 300, "log10_per_second": {"r²SCAN+rVV10": 7.4, "HSE06-D3(BJ)": 5.6, "rev-vdW-DF2": 6.7, "RPBE": null, "ωB97M-V on a cluster": 5.6}, "spread_in_decades": 1.8}, {"celsius": 400, "log10_per_second": {"r²SCAN+rVV10": 8.0, "HSE06-D3(BJ)": 6.5, "rev-vdW-DF2": 7.4, "RPBE": null, "ωB97M-V on a cluster": 6.5}, "spread_in_decades": 1.5}]}]}, "notes": ["A separate search over sites and conformers found no product of this equation alone that lies more than 0.05 eV below this path's.", "HSE06-D3(BJ)'s exact exchange is on VASP's coarser grid (PRECFOCK = Fast). "], "states": {"about": "All of these are r²SCAN+rVV10's, unless a key names another method. An atom's number is its place in the cell, and a bonded neighbour is any atom within about 1.3 times the sum of the covalent radii, which at a saddle can be a mere contact. Energies count from the surface before the step, with any arriving gas far away. An imaginary wavenumber is from DFT's curvature along a direction that the optimiser's model gave, so its size is roughly a lower limit. Stiff vibrations are the harmonic ones above 1300 cm⁻¹, of the atoms around the reacting bonds alone. A slab's gap and edges are those of the whole thin slab at its k-points, surface states and underside included, so they aren't the material's own. Where a molecule has no bound empty level, its LUMO is a state of its box. The dipole is the whole cell's, and is positive where its positive end is on top. Bader's charges are from VASP's smooth valence density, in basins that critic2 found, and in tests lay up to 0.23 e from those of our DFT code (about 6% of Si's, and 10% of H's). ", "in_order": [{"state": "the surface before the step", "is": "a minimum", "lengths_Å": {"H101–F115": 3.93, "O97–H101": 0.97, "W112–F115": 1.86}, "stiff_vibrations_per_cm": [3752], "bonded_neighbours_Å": {"O97": "H101 0.97, Si73 1.62", "H101": "O97 0.97", "W112": "O105 1.83, F114 1.84, F116 1.84, F113 1.85, F115 1.86, F117 1.87", "F115": "W112 1.86"}, "bader_charges_e": {"O97": -1.49, "H101": 0.7, "W112": 3.39, "F115": -0.61}, "gap_eV": {"r²SCAN+rVV10": 3.35, "HSE06-D3(BJ)": 4.51}, "band_edges_from_the_vacuum_eV": {"r²SCAN+rVV10": {"highest_filled": -8.51, "lowest_empty": -5.16}, "HSE06-D3(BJ)": {"highest_filled": -9.41, "lowest_empty": -4.9}}, "dipole_e_Å": -0.3}, {"state": "the arriving gas", "is": "a molecule of C₂H₈N₂", "lengths_Å": {"N121–H128": 1.03}, "stiff_vibrations_per_cm": [1322, 1647, 3287, 3500], "bonded_neighbours_Å": {"N121": "H129 1.01, H128 1.03, N119 1.43", "H128": "N121 1.03"}, "bader_charges_e": {"N121": -0.8, "H128": 0.36}, "homo_lumo_gap_eV": {"r²SCAN+rVV10": 5.07, "HSE06-D3(BJ)": 5.54}}, {"state": "the adsorbed complex", "is": "a minimum off the path, the lowest that was found with the gas whole, which may lie at another site", "energy_eV": -1.14, "lengths_Å": {"N121–H128": 1.02, "N119–H104": 1.57, "N121–H109": 1.75}, "stiff_vibrations_per_cm": [1321, 1620, 3345, 3492, 3793], "bonded_neighbours_Å": {"H104": "O100 1.03", "H109": "O106 0.99", "N119": "N121 1.43, C120 1.46, C118 1.46", "N121": "H128 1.02, H129 1.02, N119 1.43", "H128": "N121 1.02"}, "bader_charges_e": {"H104": 0.65, "H109": 0.69, "N119": -0.77, "N121": -0.83, "H128": 0.48, "sum over the atoms from the gas": 0.18}, "gap_eV": {"r²SCAN+rVV10": 1.94, "HSE06-D3(BJ)": 2.94}, "dipole_e_Å": 0.21}, {"state": "the path's start", "is": "a minimum", "energy_eV": -0.94, "lengths_Å": {"W112–N121": 2.22, "H128–O97": 2.65, "H101–F115": 1.81, "N121–H128": 1.02, "O97–H101": 0.98, "W112–F115": 2.0}, "other_bonds_since_the_reactants": "W112–N119 formed"}, {"state": "the saddle", "is": "a saddle", "energy_eV": -0.21, "lengths_Å": {"W112–N121": 2.08, "H128–O97": 1.17, "H101–F115": 1.12, "N121–H128": 1.33, "O97–H101": 1.23, "W112–F115": 2.35}, "angles_deg": {"H128–N121–W112": 116, "F115–W112–N121": 77, "N121–H128–O97": 158, "H101–O97–H128": 89, "O97–H101–F115": 165, "W112–F115–H101": 111}, "imaginary_wavenumber_per_cm": 847, "stiff_vibrations_per_cm": [1339, 1468, 1512, 1700, 3410], "bonded_neighbours_Å": {"O97": "H128 1.17, H101 1.23, Si73 1.64", "H101": "F115 1.12, O97 1.23", "W112": "F117 1.86, F113 1.87, F114 1.88, F116 1.89, F115 2.35, O105 1.93, N121 2.08, N119 2.27", "F115": "H101 1.12, W112 2.35", "N121": "H129 1.02, H128 1.33, N119 1.42, W112 2.08", "H128": "O97 1.17, N121 1.33"}, "bader_charges_e": {"O97": -1.46, "H101": 0.7, "W112": 3.2, "F115": -0.75, "N121": -0.87, "H128": 0.62}, "gap_eV": {"r²SCAN+rVV10": 3.15, "HSE06-D3(BJ)": 4.19}, "dipole_e_Å": -0.15, "other_bonds_since_the_reactants": "W112–N119 formed"}, {"state": "the path's end", "is": "a minimum", "energy_eV": -0.79, "lengths_Å": {"W112–N121": 2.05, "H128–O97": 1.01, "H101–F115": 0.97, "N121–H128": 1.67, "O97–H101": 1.57, "W112–F115": 4.16}, "stiff_vibrations_per_cm": [1369, 2894, 3154, 3342], "bonded_neighbours_Å": {"O97": "H128 1.01, Si73 1.63", "H101": "F115 0.97", "W112": "F113 1.85, F114 1.86, F117 1.87, F116 1.90, O105 1.91, N121 2.05, N119 2.17", "F115": "H101 0.97", "N121": "H129 1.03, N119 1.41, W112 2.05", "H128": "O97 1.01"}, "bader_charges_e": {"O97": -1.51, "H101": 0.75, "W112": 3.18, "F115": -0.79, "N121": -0.85, "H128": 0.69}, "gap_eV": {"r²SCAN+rVV10": 2.96, "HSE06-D3(BJ)": 4.02}, "dipole_e_Å": 0.2, "other_bonds_since_the_reactants": "W112–N119 formed"}, {"state": "the surface after the step", "is": "a minimum", "lengths_Å": {"W112–N121": 1.97, "H128–O97": 0.97, "N121–H128": 1.89}, "stiff_vibrations_per_cm": [3374, 3534], "bonded_neighbours_Å": {"O97": "H128 0.97, Si73 1.61", "W112": "F114 1.86, F117 1.89, F113 1.89, F116 1.90, O105 1.89, N121 1.97, N119 2.19", "N121": "H129 1.02, N119 1.39, W112 1.97", "H128": "O97 0.97"}, "bader_charges_e": {"O97": -1.52, "W112": 3.18, "N121": -0.83, "H128": 0.69}, "gap_eV": {"r²SCAN+rVV10": 3.16, "HSE06-D3(BJ)": 4.22}, "band_edges_from_the_vacuum_eV": {"r²SCAN+rVV10": {"highest_filled": -7.21, "lowest_empty": -4.06}, "HSE06-D3(BJ)": {"highest_filled": -7.98, "lowest_empty": -3.76}}, "dipole_e_Å": 0.4, "other_bonds_since_the_reactants": "W112–N119 formed"}, {"state": "the leaving gas", "is": "a molecule of HF", "lengths_Å": {"H101–F115": 0.92}, "stiff_vibrations_per_cm": [4050], "bonded_neighbours_Å": {"H101": "F115 0.92", "F115": "H101 0.92"}, "bader_charges_e": {"H101": 0.76, "F115": -0.76}, "homo_lumo_gap_eV": {"r²SCAN+rVV10": 9.72, "HSE06-D3(BJ)": 10.73}}]}, "structures": {"about": "Positions in Å of the reacting groups and the atoms that hold them, with the vacuum along +z. The slab is periodic in its plane, so two bonded atoms may be printed a cell apart. The minima and saddles are r²SCAN+rVV10's.", "the path's start": "Si73 4.85 7.45 12.40; O97 4.93 8.03 13.91; H101 4.27 8.67 14.23; O105 4.97 11.45 14.10; W112 4.69 11.30 16.00; F113 4.53 9.88 17.26; F114 5.41 13.06 15.73; F115 3.44 9.97 15.19; F116 4.88 12.07 17.73; F117 3.05 12.18 16.04; C118 7.32 10.50 17.59; N119 6.83 10.86 16.25; C120 7.83 11.62 15.48; N121 6.24 9.78 15.53; H122 7.55 11.43 18.11; H123 8.23 9.89 17.49; H124 6.54 9.98 18.14; H125 8.76 11.04 15.43; H126 7.45 11.82 14.48; H127 7.99 12.56 15.99; H128 6.21 8.91 16.05; H129 6.61 9.66 14.59", "the saddle": "Si73 4.87 7.41 12.43; O97 4.85 8.00 13.96; H101 4.02 8.82 14.32; O105 4.80 11.73 14.28; W112 4.97 11.00 16.06; F113 4.36 9.47 16.94; F114 6.36 12.26 15.98; F115 3.49 9.70 14.77; F116 5.16 11.57 17.84; F117 3.29 11.77 16.26; C118 6.82 8.46 17.12; N119 6.84 9.74 16.39; C120 8.17 10.37 16.45; N121 6.25 9.66 15.10; H122 6.95 8.68 18.18; H123 7.65 7.84 16.76; H124 5.88 7.95 16.96; H125 8.93 9.62 16.21; H126 8.22 11.20 15.76; H127 8.31 10.75 17.46; H128 5.67 8.61 14.53; H129 6.83 10.11 14.40", "the path's end": "Si73 4.81 7.42 12.40; O97 4.58 7.96 13.92; H101 3.25 8.45 14.60; O105 5.08 11.55 14.19; W112 5.63 11.44 16.02; F113 3.92 10.90 16.51; F114 7.43 11.81 15.75; F115 2.53 8.81 15.13; F116 5.94 11.90 17.83; F117 5.25 13.27 15.93; C118 5.26 8.62 17.46; N119 6.24 9.51 16.80; C120 7.58 9.38 17.39; N121 6.14 9.55 15.40; H122 5.15 8.93 18.49; H123 5.63 7.59 17.41; H124 4.30 8.69 16.94; H125 7.90 8.34 17.34; H126 8.28 10.01 16.84; H127 7.53 9.72 18.43; H128 5.22 8.53 14.44; H129 7.05 9.40 14.97"}, "run_times": ["search for the lowest product with the learned potential PET-MAD and D3(BJ), 2 runs (119 to 129 atoms): 458 to 1,056 s each on 16 vCPUs (AMD EPYC, Intel Xeon).", "first guesses at the step's saddles with the learned potential PET-MAD and D3(BJ), 2 runs (119 to 129 atoms): 653 to 729 s each on 16 vCPUs (AMD EPYC).", "relaxations with a learned potential, and not DFT, 3 runs (117 to 129 atoms): 47 to 75 s each on one shared H100.", "checks of the proposed structures with the learned potential PET-MAD and D3(BJ), 3 runs (119 to 129 atoms): 46 to 3,342 s each on 8 vCPUs (AMD EPYC, Intel Xeon).", "search for the step's paths with the learned potential PET-MAD and D3(BJ) (129 atoms): 8,743 s on 16 vCPUs (AMD EPYC).", "searches for saddles and their ends with a learned potential, and not DFT, 3 runs (129 atoms): 24 to 335 s each on one shared H100.", "single points of a molecule or a capped cluster in HSE06-D3(BJ), ωB97M-V, r²SCAN+rVV10, in a triple-zeta basis, in PySCF, 3 runs (2 to 14 atoms): 6 to 189 s each on 8 vCPUs (Intel Xeon).", "single points of a molecule or a capped cluster in HSE06-D3(BJ), ωB97M-V, r²SCAN+rVV10, in a triple-zeta basis, in PySCF, 4 runs (24 to 26 atoms): 305 to 466 s each on 16 vCPUs (AMD EPYC, Intel Xeon)."]}